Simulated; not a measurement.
{"formula": "Ba3Sc2NbO9", "space_group": "P-3m1", "property": "band gap", "method": {"name": "HSE06, without phonons or spin–orbit coupling", "program": "dft", "known_error": "In our tests HSE06 and r²SCAN disagreed on which magnets are half-metals, as on Co₂MnSi and Co₂FeSi, and we have no test of one spin's gap against measurement."}, "notes": ["HSE06 exaggerates a metal's splitting of the spins, and can make a half-metal of one that really has no such gap, or no moments.", "The calculation keeps the crystal's symmetry, so it could miss a gap that needs orbitals or charges to order, or atoms to pair.", "The remaining notes are on the crystal's structure and ground state.", "r²SCAN can give a metal moments that are too large, or that the real one lacks, and can choose the wrong order."], "caution": "The crystal's structure or ground state is in some doubt; see the notes after the results.", "values": {"band_gap_eV": 0.0, "gap_of_one_spin_eV": 4.76, "sizes_of_the_largest_moments_within_atomic_spheres_μB": {"O": 0.29}}, "structure": {"cell": {"a": 5.844, "c": 7.2}, "sites": [["Ba", "1a", 0, 0, 0], ["Ba", "2d", "1/3", "2/3", 0.33], ["Sc", "2d", "1/3", "2/3", 0.8316], ["Nb", "1b", 0, 0, 0.5], ["O", "3e", 0.5, 0, 0], ["O", "6i", 0.1614, 0.8386, 0.6594]], "relaxed_in": "r²SCAN", "starting_structure": "a calculated one from the Alexandria database"}, "ground_state": {"method": "r²SCAN", "program": "dft", "energy_above_hull_meV_per_atom": 32, "band_gap_eV": 0.0, "magnetic_order": "ferromagnetic", "kind_of_order_is_decided_in_this_method": false}, "notes_on_the_results": {"notes": ["It is a half-metal in HSE06: the majority spin has a gap of 4.76 eV, with the Fermi level about 0.5 eV above the gap's lower edge.", "In r²SCAN it is a half-metal too.", "The remaining notes are on the crystal's structure and ground state.", "The magnetic order is undecided, since the lowest states are too close to rank with confidence.", "The ground state's Fermi level lies about 0.2 eV below a gap of about 3.3 eV, with 1 hole between them for every 15 atoms. The crystal's carriers and moments are those of holes in its anions' p bands. A functional without exact exchange spreads such holes too far, and so can a hybrid on the same symmetric structure. A real crystal would probably trap them, on single anions or in bonds between two, and not be a magnetic metal."]}, "run_times": {"this_property": ["HSE06 single point with band energies (15 atoms, 100 k-points, bands at 5 k-points, spin-polarised): 94 s on 16 vCPUs (AMD EPYC).", "PBEsol+U single point (15 atoms, 18 k-points, spin-polarised): 8 s on 4 vCPUs (AMD EPYC).", "HSE06 single point (15 atoms, 100 k-points, spin-polarised): 48 s on 16 vCPUs (AMD EPYC).", "Together these used 38 vCPU-minutes."]}}